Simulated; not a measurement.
{"formula": "MnAl2Si", "space_group": "P6_3/mmc", "property": "Bader charges", "method": {"name": "r²SCAN, with Bader's analysis of the density", "program": "our DFT code", "known_error": "In our tests on over 100 crystals, our DFT code's and VASP's mean charges of an element differed by 0.01 e in the median, and by about 0.3 e at most, in perchlorates, where our DFT code's match a calculation with all the electrons."}, "notes": ["A Bader charge is not an oxidation state: in a salt it's usually smaller, and in an alloy it also counts how the atoms share the space.", "Our own script averages the atoms' charges, and gives any maximum of the density on a bond between two like atoms of a non-metal or metalloid to those atoms.", "Electrons between the atoms, as in an electride, count as an atom's unless the density has a maximum there.", "The remaining notes are on the crystal's structure and ground state.", "r²SCAN can give a metal moments that are too large, or that the real one lacks, and can choose the wrong order."], "caution": "The crystal's structure or ground state is in some doubt; see the notes after the results.", "structure": {"cell": {"a": 3.983, "c": 7.944}, "sites": [["Mn", "2c", "1/3", "2/3", 0.25], ["Al", "4f", "1/3", "2/3", 0.5798], ["Si", "2b", 0, 0, 0.25]], "relaxed_in": "r²SCAN", "starting_structure": "a calculated one from the Alexandria database"}, "values": {"mean_charges_e": {"Mn": -1.75, "Al": 1.4, "Si": -1.04}, "mean_basin_volumes_Å3": {"Mn": 18.3, "Al": 8.7, "Si": 18.8}}, "ground_state": {"method": "r²SCAN", "program": "our DFT code", "energy_above_hull_meV_per_atom": 58, "magnetic_order": "antiferromagnetic"}, "notes_on_the_results": {"notes": ["The remaining notes are on the crystal's structure and ground state.", "In its magnetic order, a distortion strains the crystal by up to 0.6%, which is averaged out in the structure that is given."]}, "run_times": {"this_property": ["Our DFT code, r²SCAN single point with Bader charges (16 atoms, 400 k-points, spin-polarised): 47 s on 16 vCPUs (AMD EPYC)."]}}